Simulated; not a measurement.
{"formula": "DyNbO4", "space_group": "I4_1/a", "property": "point defect", "of": {"defect": "N on O's site"}, "method": {"name": "HSE06 supercell at one k-point, with the atoms held where r²SCAN left them after a search in PBEsol, and corrected for its size", "program": "VASP 6.6.1, with our DFT code for the band gap and the permittivities, and pydefect 0.10.1 for the correction"}, "notes": ["Charges from +3 to −1 were calculated, in a supercell of 60 atoms whose images lie 9.9 Å apart. There, at one mean-value k-point, away from Γ, VASP relaxed 16 defect structures with PBEsol, and then, with r²SCAN, the best at each charge that the defect held. A relaxation stops, often at its first step in the second functional, once it is predicted to gain under 4 meV more in the first or 8 meV in the second, and that gain is counted. One that runs out of steps may have up to 50 meV left. The size correction (after Kumagai and Oba) uses a static permittivity of 14 to 21 by axis.", "The remaining notes are on the crystal's structure and ground state.", "Dy is calculated as trivalent, with its 4f electrons held in the core, so their moment and levels are left out. Its PAW file is pslibrary's, regenerated with an added f projector that was set by agreement with VASP.", "The gap in r²SCAN is usually too narrow, but the 4f levels that are left out, above all Pr's and Tb's, can really lie inside a wide gap, and make the real one narrower still."], "caution": "Some of these results are doubtful; see the notes after them.", "values": {"host_band_gap_eV": 5.46, "stable_charges": [3, 2, 1, -1], "further_charges_may_be_stable": true, "transition_levels": [{"charges": "+3/+2", "above_valence_band_eV": 1.83, "below_conduction_band_eV": 3.62}, {"charges": "+2/+1", "above_valence_band_eV": 1.86, "below_conduction_band_eV": 3.59}, {"charges": "+1/-1", "above_valence_band_eV": 1.99, "below_conduction_band_eV": 3.47}]}, "structure": {"origin_choice": 2, "cell": {"a": 5.191, "c": 10.965}, "sites": [["Dy", "4a", 0, 0.25, 0.125], ["Nb", "4b", 0, 0.25, 0.625], ["O", "16f", 0.1778, 0.0003, 0.2852]], "relaxed_in": "r²SCAN", "starting_structure": "a calculated one from the Materials Project"}, "ground_state": {"method": "r²SCAN", "program": "our DFT code", "energy_above_hull_meV_per_atom": 0, "magnetic_order_without_4f_moments": "none"}, "notes_on_the_results": {"notes": ["VASP then ran HSE06 on five of the defect's structures and on the perfect cell, with the atoms held. Those are the states that were stable in r²SCAN or might become so, and the hybrid hasn't tested any other charge. The valence-band top is the perfect cell's highest level, moved by r²SCAN's step from its k-point to the true top, and the gap of 5.5 eV is HSE06's by our DFT code. The 4f electrons of Dy are held in the core, so any band edge, level or trapping that they would bring is left out.", "As the Fermi level rises through the gap, the defect's charge goes from +3 to +2, then +1, then −1. (+3/+2) lies 1.83 eV above the valence-band top and 3.62 eV below the conduction-band bottom. (+2/+1) lies 1.86 eV above the valence-band top and 3.59 eV below the conduction-band bottom. (+1/−1) lies 1.99 eV above the valence-band top and 3.47 eV below the conduction-band bottom. It takes more than one electron at once (negative U), and there the charge 0 lies 0.18 eV higher.", "Counting from the valence-band top, the study from r²SCAN's energies, in the same gap, has (+3/+2) at 1.65 eV; (+2/+1) at 1.79 eV; (+1/0) at 1.87 eV; (0/−1) at 1.88 eV.", "At a charge of −1, it has 2 Nb at 1.88 to 2.32 Å and 2 Dy at 2.37 Å, where O had 1 Nb at 1.87 Å and 2 Dy at 2.33 to 2.37 Å. At a charge of +1, it has 1 O at 1.47 Å, 1 Nb at 2.01 Å and 2 Dy at 2.41 Å, where O had 1 Nb at 1.87 Å and 2 Dy at 2.33 to 2.37 Å, and lies 0.3 Å off the site, and one O atom has moved 1.0 Å towards the defect's site. At a charge of +2, with one unpaired electron and 60% of the atoms' spin on one N, it has 1 O at 1.35 Å and 1 Nb at 2.04 Å, where O had 1 Nb at 1.87 Å and 2 Dy at 2.33 to 2.37 Å (of which 2 Dy are now 2.60 to 2.63 Å away), and lies 0.8 Å off the site, and one O atom has moved 1.0 Å towards the defect's site. At a charge of +3, it has 2 O at 1.44 Å and 1 Dy at 2.51 Å, where O had 1 Nb at 1.87 Å and 2 Dy at 2.33 to 2.37 Å (of which 1 Dy is now 3.51 Å away and 1 Nb is now 2.09 Å away), and lies 1.4 Å off the site.", "No charge more positive than +3 was calculated, though it may reach one, so a level may be missing. Only the nearest neighbours are listed, so longer bonds may be left out.", "The charge +2 is stable by only 0.02 eV, which is within this method's error, so it may not be stable at all. In such a compound of Nb, HSE06's gap may be too wide as well as too narrow, and the levels' depths err with it.", "Another form of this crystal is 3 meV per atom lower, so this one may be unstable to a distortion that this supercell can't hold."], "on_the_method": {"known_error": "Only two deep acceptors' levels were checked, which were 0.06 and 0.13 eV deeper than measured."}}, "run_times": {"this_property": ["Our DFT code, r²SCAN single point (12 atoms, 75 k-points): 5 s on 4 vCPUs (Intel Xeon).", "Our DFT code, HSE06 single point with band energies (12 atoms, 32 k-points, bands at 3 k-points): 28 s on 16 vCPUs (AMD EPYC).", "Our DFT code, r²SCAN single point with band energies (12 atoms, 128 k-points, bands at 4 k-points): 5 s on 4 vCPUs (Intel Xeon).", "Our DFT code, r²SCAN DFPT Γ-point phonons, permittivity and Born charges with their ground state (12 atoms, 75 k-points): 5.8 min on 4 vCPUs (Intel Xeon 6975P-C).", "pydefect, finite-size charge corrections, 21 runs: 2 to 4 s each on 4 vCPUs (AMD EPYC), summing to 53 s.", "Its runs, timed or not, include those on the perfect crystal, and the semilocal search for the defect's structures."]}}